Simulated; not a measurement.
{"formula": "Rb4MgCdPb2", "space_group": "C2/m", "property": "orbital make-up of the electronic states", "method": {"name": "r²SCAN, with Löwdin's projections of the states", "program": "our DFT code", "known_error": "In our tests on 61 crystals, our DFT code and VASP agreed within 0.05 eV on a centre and 1 point on a share nine times in ten, but another choice of orbitals often changes a share by 10 to 60% of itself, and typically moves a centre by 0.1 eV, or by 0.3 for an early metal's d and 0.7 for a metal's p."}, "notes": ["Our DFT code projects the states on free atoms' orbitals, made orthogonal by Löwdin's method, and our own script averages over energy, so counts and shares are approximate.", "A shell's centre is the mean energy of the middle 80% of its filled states, over all its element's atoms, and its marks are the means around their 10% and 90% points. Its count includes its share of the bonds, so a formally empty shell has one too.", "In our tests against measurement (in arXiv:1505.05245 and arXiv:2007.11150), r²SCAN put the d states of Zn and Cd 1.6 to 3.2 eV too high.", "Energies are from the valence-band top, and states are counted down to −17 eV. A shell may have gaps between its marks, so its centre is a mean and needn't be a level. Weight in a distant band can pull a mark far out, and the centre too.", "The shares of the highest filled and the lowest empty state are means over any states that are degenerate with them. Those within 0.3 eV can differ, since a flatter band nearby can outweigh that state.", "These states are calculated without spin–orbit coupling, which would split Pb 6p and Rb 4p.", "The remaining notes are on the crystal's structure and ground state.", "Without spin–orbit coupling, the gap in r²SCAN of a compound of Pb, Bi or Po can be far wider than the real one, as it is in PbTe and Bi₂Te₃."], "caution": "Some of these results are doubtful; see the notes after them.", "values": {"filled_shells": {"Rb 4p": {"electrons_per_atom": 6.0, "centre_eV": -12.68, "lower_mark_eV": -12.8, "upper_mark_eV": -12.5}, "Cd 4d": {"electrons_per_atom": 10.0, "centre_eV": -8.84, "lower_mark_eV": -9.2, "upper_mark_eV": -8.6}, "Pb 6s": {"electrons_per_atom": 1.8, "centre_eV": -7.91, "lower_mark_eV": -8.9, "upper_mark_eV": -5.7}, "Pb 6p": {"electrons_per_atom": 3.9, "centre_eV": -0.87, "lower_mark_eV": -2.8, "upper_mark_eV": -0.2}}, "shares_within_0.3_eV_of_the_valence_band_top_percent": {"Pb 6p": 83, "the rest": 16}, "shares_within_0.3_eV_of_the_conduction_band_bottom_percent": {"Pb 6p": 18, "Pb 6s": 2, "the rest": 80}, "shares_of_the_highest_filled_state_percent": {"Pb 6p": 89, "the rest": 10}, "shares_of_the_lowest_empty_state_percent": {"Pb 6s": 20, "Pb 6p": 14, "Cd 4d": 1, "the rest": 65}}, "structure": {"cell": {"a": 8.952, "b": 11.587, "c": 6.71, "beta": 89.97}, "sites": [["Rb", "8j", 0.1413, 0.3292, 0.2537], ["Mg", "2a", 0, 0, 0], ["Cd", "2c", 0, 0, 0.5], ["Pb", "4i", 0.2567, 0, 0.2473]], "relaxed_in": "r²SCAN", "starting_structure": "a calculated one from the Open Quantum Materials Database"}, "ground_state": {"method": "r²SCAN", "program": "our DFT code", "energy_above_hull_meV_per_atom": 0, "magnetic_order": "none"}, "notes_on_the_results": {"notes": ["The highest energy at which Rb 4p holds most of the states is −12.49 eV, and the next band begins 3.15 eV above that.", "The rest of the states lies in shells that aren't named, such as most elements' outer s, or in no orbital, as between the atoms. At the conduction-band bottom it is so large that the named shells are a poor description. Most metals' empty p shells aren't projected on, so their neighbours' counts and shares take in part of that weight."]}, "run_times": {"this_property": ["Our DFT code, r²SCAN single point with density of states (8 atoms, 80 k-points, 576-point k-mesh for the density of states): 40 s on 16 vCPUs (Intel Xeon)."]}}